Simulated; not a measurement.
{"material": "amorphous Be₀.₆Zr₀.₄O₁.₄ on 4H-SiC", "family": "amorphous insulators on GaN and silicon carbide", "design": {"channel": "4H-SiC", "host": "Be", "guest": "Zr", "share": 0.4, "nitrogen": 0}, "what": "one periodic stack of amorphous Be₀.₆Zr₀.₄O₁.₄ and 4H-SiC(0001), with two interfaces", "formula": "Be27Zr18C120H24O75Si120", "method": "Quenched from the melt with the learned potential PET-MAD, and partly relaxed in r²SCAN with the channel's inner planes held. The barriers use this stack's line-up, HSE06 edges for the channel, and dielectric-dependent PBE0 edges for the vibrating glass. The channel is two mirrored halves, whose backs are capped with hydrogen and face each other across a gap.", "check_against_measurements": {"summary": "Barriers for holes were compared with 18 photoemission values from three groups, mostly of simple oxides on GaN. A change of insulator within one group's values was 0.63 eV off, against 1.03 eV for predicting no change, but among the metal oxides alone it was hardly better than predicting no change. Barriers for electrons failed the same check (1.6 eV off, no better than no change), and oxynitrides, the interface's own dipole and the other properties are unchecked.", "properties": {"barrier for holes": {"bar": "missed, with an error in a change of 0.63 eV, where 0.5 was allowed and predicting no change gives 1.03", "least_change_taken_as_resolved": "0.65 eV"}}, "failed": {"barrier for electrons": "an error in a change of 1.63 eV, against a bar of 0.50 and 1.60 for predicting no change"}}, "known_limit": "Against 12 measured cases on GaN and SiC, ten of this method's conduction edges were within about 0.8 eV, as often high as low. MgO's was about 3 eV too low, and that of an oxide of Al and Ti 1.5 eV too high. So a change in the barrier for electrons between insulators was no better than predicting none.", "caveats": ["By our own rule, a cell is partly crystallised if its cations' strongest Bragg peak is over half a perfect crystal's. Glassy ones have 0.15 to 0.4 of it, and some lie between.", "The hybrid's gaps of these glasses can miss those of real films by about 2 eV either way. Silica's is 9.9 eV against a measured 8.9 (Afanas'ev and Stesmans, 2000), and MgO's barriers on GaN are 2.3 eV for holes and 0.1 for electrons, against a measured 1.2 and 2.8 (Supardan and colleagues, 2019)."], "quench_ps": 13.8, "partly_crystallised": false, "strongest_bragg_peak_of_the_cations": 0.184, "barriers_ev": {"electrons": 0.676, "holes": 2.636}, "r2scan_gap_at_one_k_point_ev": 2.532, "largest_force_left_ev_angstrom": 0.081, "structure_from_learned_potential": {"lattice_angstrom": [[9.228, 5.328, 0.0], [-9.228, 5.328, 0.0], [0.0, 0.0, 42.896]], "sites_fractional": [["Si", 0.9952, 0.5029, 0.6405], ["Si", 0.166, 0.8341, 0.6414], ["Si", 0.0003, 0.0059, 0.6407], ["Si", 0.1669, 0.3382, 0.6396], ["Si", 0.3382, 0.674, 0.6399], ["Si", 0.331, 0.172, 0.6403], ["Si", 0.4996, 0.502, 0.6398], ["Si", 0.67, 0.8392, 0.6368], ["Si", 0.5026, 0.0034, 0.6366], ["Si", 0.6657, 0.3331, 0.6371], ["Si", 0.8299, 0.6653, 0.642], ["Si", 0.8331, 0.1694, 0.6376], ["C", 0.1664, 0.6677, 0.626], ["C", 0.3317, 0.003, 0.6259], ["C", 0.1663, 0.1705, 0.6246], ["C", 0.3339, 0.505, 0.6247], ["C", 0.5007, 0.8361, 0.623], ["C", 0.4988, 0.3341, 0.6243], ["C", 0.6678, 0.6686, 0.6253], ["C", 0.8365, 0.0044, 0.6233], ["C", 0.6672, 0.1691, 0.6225], ["C", 0.8315, 0.5027, 0.6246], ["C", 0.9984, 0.8341, 0.627], ["C", 0.0003, 0.3385, 0.6253], ["Si", 0.1665, 0.6665, 0.5811], ["Si", 0.3323, 0.0005, 0.5808], ["Si", 0.1666, 0.1672, 0.5806], ["Si", 0.3334, 0.5011, 0.5807], ["Si", 0.4997, 0.8332, 0.5796], ["Si", 0.4992, 0.3331, 0.5803], ["Si", 0.6672, 0.6665, 0.5807], ["Si", 0.8344, 0.0009, 0.5799], ["Si", 0.6668, 0.167, 0.5793], ["Si", 0.8332, 0.501, 0.5804], ["Si", 0.9993, 0.8331, 0.5815], ["Si", 0.0005, 0.3347, 0.5806], ["C", 0.1667, 0.5, 0.5656], ["C", 0.3333, 0.8333, 0.5656], ["C", 0.1667, 1.0, 0.5656], ["C", 0.3333, 0.3333, 0.5656], ["C", 0.5, 0.6667, 0.5656], ["C", 0.5, 0.1667, 0.5656], ["C", 0.6667, 0.5, 0.5656], ["C", 0.8333, 0.8333, 0.5656], ["C", 0.6667, 1.0, 0.5656], ["C", 0.8333, 0.3333, 0.5656], ["C", 0.0, 0.6667, 0.5656], ["C", 0.0, 0.1667, 0.5656], ["Si", 0.1667, 0.5, 0.5215], ["Si", 0.3333, 0.8333, 0.5215], ["Si", 0.1667, 1.0, 0.5215], ["Si", 0.3333, 0.3333, 0.5215], ["Si", 0.5, 0.6667, 0.5215], ["Si", 0.5, 0.1667, 0.5215], ["Si", 0.6667, 0.5, 0.5215], ["Si", 0.8333, 0.8333, 0.5215], ["Si", 0.6667, 1.0, 0.5215], ["Si", 0.8333, 0.3333, 0.5215], ["Si", 0.0, 0.6667, 0.5215], ["Si", 0.0, 0.1667, 0.5215], ["C", 0.1667, 0.6667, 0.5068], ["C", 0.3333, 0.0, 0.5068], ["C", 0.1667, 0.1667, 0.5068], ["C", 0.3333, 0.5, 0.5068], ["C", 0.5, 0.8333, 0.5068], ["C", 0.5, 0.3333, 0.5068], ["C", 0.6667, 0.6667, 0.5068], ["C", 0.8333, 0.0, 0.5068], ["C", 0.6667, 0.1667, 0.5068], ["C", 0.8333, 0.5, 0.5068], ["C", 0.0, 0.8333, 0.5068], ["C", 0.0, 0.3333, 0.5068], ["Si", 0.1667, 0.6667, 0.4628], ["Si", 0.3333, 0.0, 0.4628], ["Si", 0.1667, 0.1667, 0.4628], ["Si", 0.3333, 0.5, 0.4628], ["Si", 0.5, 0.8333, 0.4628], ["Si", 0.5, 0.3333, 0.4628], ["Si", 0.6667, 0.6667, 0.4628], ["Si", 0.8333, 0.0, 0.4628], ["Si", 0.6667, 0.1667, 0.4628], ["Si", 0.8333, 0.5, 0.4628], ["Si", 0.0, 0.8333, 0.4628], ["Si", 0.0, 0.3333, 0.4628], ["C", 1.0, 0.5, 0.4482], ["C", 0.1667, 0.8333, 0.4482], ["C", 0.0, 0.0, 0.4482], ["C", 0.1667, 0.3333, 0.4482], ["C", 0.3333, 0.6667, 0.4482], ["C", 0.3333, 0.1667, 0.4482], ["C", 0.5, 0.5, 0.4482], ["C", 0.6667, 0.8333, 0.4482], ["C", 0.5, 1.0, 0.4482], ["C", 0.6667, 0.3333, 0.4482], ["C", 0.8333, 0.6667, 0.4482], ["C", 0.8333, 0.1667, 0.4482], ["Si", 1.0, 0.5, 0.4041], ["Si", 0.1667, 0.8333, 0.4041], ["Si", 0.0, 0.0, 0.4041], ["Si", 0.1667, 0.3333, 0.4041], ["Si", 0.3333, 0.6667, 0.4041], ["Si", 0.3333, 0.1667, 0.4041], ["Si", 0.5, 0.5, 0.4041], ["Si", 0.6667, 0.8333, 0.4041], ["Si", 0.5, 1.0, 0.4041], ["Si", 0.6667, 0.3333, 0.4041], ["Si", 0.8333, 0.6667, 0.4041], ["Si", 0.8333, 0.1667, 0.4041], ["C", 0.1667, 0.6667, 0.3894], ["C", 0.3333, 0.0, 0.3894], ["C", 0.1667, 0.1667, 0.3894], ["C", 0.3333, 0.5, 0.3894], ["C", 0.5, 0.8333, 0.3894], ["C", 0.5, 0.3333, 0.3894], ["C", 0.6667, 0.6667, 0.3894], ["C", 0.8333, 0.0, 0.3894], ["C", 0.6667, 0.1667, 0.3894], ["C", 0.8333, 0.5, 0.3894], ["C", 0.0, 0.8333, 0.3894], ["C", 0.0, 0.3333, 0.3894], ["H", 0.1667, 0.6667, 0.3644], ["H", 0.3333, 0.0, 0.3644], ["H", 0.1667, 0.1667, 0.3644], ["H", 0.3333, 0.5, 0.3644], ["H", 0.5, 0.8333, 0.3644], ["H", 0.5, 0.3333, 0.3644], ["H", 0.6667, 0.6667, 0.3644], ["H", 0.8333, 0.0, 0.3644], ["H", 0.6667, 0.1667, 0.3644], ["H", 0.8333, 0.5, 0.3644], ["H", 0.0, 0.8333, 0.3644], ["H", 0.0, 0.3333, 0.3644], ["Si", 0.9927, 0.4977, 0.0011], ["Si", 0.1661, 0.8299, 0.0002], ["Si", 0.9998, 0.0018, 0.9988], ["Si", 0.1663, 0.335, 0.0017], ["Si", 0.3305, 0.663, 0.9996], ["Si", 0.3341, 0.1676, 0.9971], ["Si", 0.5025, 0.5047, 0.0024], ["Si", 0.6712, 0.8352, 0.0002], ["Si", 0.4979, 0.9954, 0.9971], ["Si", 0.6633, 0.3328, 0.9999], ["Si", 0.8383, 0.6705, 1.0], ["Si", 0.8325, 0.1694, 0.0006], ["C", 0.1644, 0.6634, 0.0149], ["C", 0.3337, 0.9994, 0.0127], ["C", 0.1669, 0.1666, 0.0135], ["C", 0.3326, 0.5001, 0.0157], ["C", 0.4995, 0.8314, 0.0134], ["C", 0.4977, 0.3332, 0.0142], ["C", 0.6719, 0.6696, 0.0154], ["C", 0.8349, 0.0032, 0.0145], ["C", 0.6627, 0.1641, 0.0136], ["C", 0.829, 0.5003, 0.0153], ["C", 0.0027, 0.8369, 0.0145], ["C", 0.9988, 0.3345, 0.0152], ["Si", 0.1664, 0.6661, 0.0587], ["Si", 0.3337, 0.0001, 0.0577], ["Si", 0.1668, 0.1661, 0.0582], ["Si", 0.333, 0.5003, 0.0592], ["Si", 0.4998, 0.8333, 0.058], ["Si", 0.4994, 0.3328, 0.0584], ["Si", 0.6681, 0.6673, 0.059], ["Si", 0.8337, 0.0005, 0.0586], ["Si", 0.6653, 0.1655, 0.0582], ["Si", 0.8322, 0.5002, 0.0589], ["Si", 0.0006, 0.8342, 0.0586], ["Si", 0.9998, 0.3337, 0.0591], ["C", 0.1667, 0.5, 0.0732], ["C", 0.3333, 0.8333, 0.0732], ["C", 0.1667, 1.0, 0.0732], ["C", 0.3333, 0.3333, 0.0732], ["C", 0.5, 0.6667, 0.0732], ["C", 0.5, 0.1667, 0.0732], ["C", 0.6667, 0.5, 0.0732], ["C", 0.8333, 0.8333, 0.0732], ["C", 0.6667, 1.0, 0.0732], ["C", 0.8333, 0.3333, 0.0732], ["C", 0.0, 0.6667, 0.0732], ["C", 0.0, 0.1667, 0.0732], ["Si", 0.1667, 0.5, 0.1174], ["Si", 0.3333, 0.8333, 0.1174], ["Si", 0.1667, 1.0, 0.1174], ["Si", 0.3333, 0.3333, 0.1174], ["Si", 0.5, 0.6667, 0.1174], ["Si", 0.5, 0.1667, 0.1174], ["Si", 0.6667, 0.5, 0.1174], ["Si", 0.8333, 0.8333, 0.1174], ["Si", 0.6667, 1.0, 0.1174], ["Si", 0.8333, 0.3333, 0.1174], ["Si", 0.0, 0.6667, 0.1174], ["Si", 0.0, 0.1667, 0.1174], ["C", 0.1667, 0.6667, 0.1321], ["C", 0.3333, 0.0, 0.1321], ["C", 0.1667, 0.1667, 0.1321], ["C", 0.3333, 0.5, 0.1321], ["C", 0.5, 0.8333, 0.1321], ["C", 0.5, 0.3333, 0.1321], ["C", 0.6667, 0.6667, 0.1321], ["C", 0.8333, 0.0, 0.1321], ["C", 0.6667, 0.1667, 0.1321], ["C", 0.8333, 0.5, 0.1321], ["C", 0.0, 0.8333, 0.1321], ["C", 0.0, 0.3333, 0.1321], ["Si", 0.1667, 0.6667, 0.1761], ["Si", 0.3333, 0.0, 0.1761], ["Si", 0.1667, 0.1667, 0.1761], ["Si", 0.3333, 0.5, 0.1761], ["Si", 0.5, 0.8333, 0.1761], ["Si", 0.5, 0.3333, 0.1761], ["Si", 0.6667, 0.6667, 0.1761], ["Si", 0.8333, 0.0, 0.1761], ["Si", 0.6667, 0.1667, 0.1761], ["Si", 0.8333, 0.5, 0.1761], ["Si", 0.0, 0.8333, 0.1761], ["Si", 0.0, 0.3333, 0.1761], ["C", 1.0, 0.5, 0.1906], ["C", 0.1667, 0.8333, 0.1906], ["C", 0.0, 0.0, 0.1906], ["C", 0.1667, 0.3333, 0.1906], ["C", 0.3333, 0.6667, 0.1906], ["C", 0.3333, 0.1667, 0.1906], ["C", 0.5, 0.5, 0.1906], ["C", 0.6667, 0.8333, 0.1906], ["C", 0.5, 1.0, 0.1906], ["C", 0.6667, 0.3333, 0.1906], ["C", 0.8333, 0.6667, 0.1906], ["C", 0.8333, 0.1667, 0.1906], ["Si", 1.0, 0.5, 0.2348], ["Si", 0.1667, 0.8333, 0.2348], ["Si", 0.0, 0.0, 0.2348], ["Si", 0.1667, 0.3333, 0.2348], ["Si", 0.3333, 0.6667, 0.2348], ["Si", 0.3333, 0.1667, 0.2348], ["Si", 0.5, 0.5, 0.2348], ["Si", 0.6667, 0.8333, 0.2348], ["Si", 0.5, 1.0, 0.2348], ["Si", 0.6667, 0.3333, 0.2348], ["Si", 0.8333, 0.6667, 0.2348], ["Si", 0.8333, 0.1667, 0.2348], ["C", 0.1667, 0.6667, 0.2495], ["C", 0.3333, 0.0, 0.2495], ["C", 0.1667, 0.1667, 0.2495], ["C", 0.3333, 0.5, 0.2495], ["C", 0.5, 0.8333, 0.2495], ["C", 0.5, 0.3333, 0.2495], ["C", 0.6667, 0.6667, 0.2495], ["C", 0.8333, 0.0, 0.2495], ["C", 0.6667, 0.1667, 0.2495], ["C", 0.8333, 0.5, 0.2495], ["C", 0.0, 0.8333, 0.2495], ["C", 0.0, 0.3333, 0.2495], ["H", 0.1667, 0.6667, 0.2744], ["H", 0.3333, 0.0, 0.2744], ["H", 0.1667, 0.1667, 0.2744], ["H", 0.3333, 0.5, 0.2744], ["H", 0.5, 0.8333, 0.2744], ["H", 0.5, 0.3333, 0.2744], ["H", 0.6667, 0.6667, 0.2744], ["H", 0.8333, 0.0, 0.2744], ["H", 0.6667, 0.1667, 0.2744], ["H", 0.8333, 0.5, 0.2744], ["H", 0.0, 0.8333, 0.2744], ["H", 0.0, 0.3333, 0.2744], ["O", 0.3208, 0.5223, 0.8411], ["Be", 0.6814, 0.495, 0.7456], ["Be", 0.2804, 0.3661, 0.8426], ["Zr", 0.7927, 0.688, 0.8728], ["Be", 0.8017, 0.7242, 0.7106], ["O", 0.5206, 0.0096, 0.675], ["O", 0.2278, 0.9017, 0.8999], ["O", 0.3734, 0.2924, 0.8428], ["Zr", 0.8649, 0.426, 0.8314], ["O", 0.5647, 0.0097, 0.782], ["O", 0.1842, 0.3458, 0.6775], ["Be", 0.229, 0.1013, 0.7727], ["O", 0.3675, 0.0713, 0.7777], ["O", 0.3809, 0.0295, 0.8456], ["Zr", 0.5458, 0.3622, 0.8729], ["Be", 0.5714, 0.1638, 0.6902], ["Be", 0.9971, 0.9107, 0.8084], ["O", 0.9444, 0.7961, 0.7817], ["O", 0.844, 0.1855, 0.9625], ["Zr", 0.7966, 0.3614, 0.9266], ["O", 0.2246, 0.8162, 0.7966], ["O", 0.6848, 0.8287, 0.9624], ["O", 0.7338, 0.0742, 0.8355], ["O", 0.4081, 0.7939, 0.841], ["O", 0.3099, 0.377, 0.7254], ["Be", 0.8233, 0.8008, 0.7593], ["O", 0.1747, 0.0672, 0.8746], ["O", 0.5253, 0.6572, 0.916], ["O", 0.7672, 0.4243, 0.7314], ["O", 0.4504, 0.3731, 0.9141], ["O", 0.4535, 0.1587, 0.8978], ["Zr", 0.5804, 0.2016, 0.7607], ["O", 0.1692, 0.0232, 0.8113], ["Be", 0.0948, 0.918, 0.8944], ["O", 0.7495, 0.4889, 0.8998], ["O", 0.0179, 0.1641, 0.7261], ["O", 0.0646, 0.6352, 0.9148], ["O", 0.8285, 0.1685, 0.6755], ["Zr", 0.5658, 0.058, 0.865], ["Zr", 0.3814, 0.429, 0.7663], ["Be", 0.9199, 0.8433, 0.9432], ["O", 0.6742, 0.2766, 0.8557], ["Zr", 0.7953, 0.0999, 0.7869], ["Be", 0.292, 0.9795, 0.8132], ["Be", 0.0777, 0.2169, 0.8034], ["O", 0.4879, 0.9764, 0.9585], ["O", 0.6905, 0.147, 0.9099], ["O", 0.5473, 0.3845, 0.7659], ["O", 0.9897, 0.9976, 0.9599], ["Zr", 0.1697, 0.6752, 0.7089], ["O", 0.1676, 0.8233, 0.6796], ["O", 0.5063, 0.5326, 0.9649], ["Zr", 0.9433, 0.4213, 0.7558], ["Zr", 0.2807, 0.7761, 0.9257], ["O", 0.6666, 0.8546, 0.6745], ["O", 0.6978, 0.8332, 0.8694], ["O", 0.6734, 0.3221, 0.6758], ["Be", 0.3225, 0.117, 0.7114], ["O", 0.3593, 0.7089, 0.6787], ["O", 0.9932, 0.0158, 0.6783], ["O", 0.3707, 0.6124, 0.7803], ["O", 0.8136, 0.6367, 0.6813], ["Be", 0.1322, 0.3261, 0.7144], ["Zr", 0.3374, 0.4714, 0.9303], ["Be", 0.0292, 0.711, 0.7776], ["Be", 0.0504, 0.0309, 0.7177], ["O", 0.0677, 0.5303, 0.8541], ["O", 0.4853, 0.8936, 0.9008], ["O", 0.0304, 0.6499, 0.7429], ["O", 0.1531, 0.7994, 0.9621], ["O", 0.2246, 0.2525, 0.784], ["O", 0.1955, 0.0579, 0.7351], ["Zr", 0.474, 0.6888, 0.8717], ["Be", 0.3415, 0.3639, 0.6896], ["O", 0.721, 0.8796, 0.7732], ["O", 0.3396, 0.1721, 0.9596], ["O", 0.5746, 0.5641, 0.8636], ["O", 0.2717, 0.5958, 0.9], ["O", 0.8884, 0.8831, 0.7254], ["Zr", 0.8168, 0.0333, 0.7079], ["Be", 0.0081, 0.6541, 0.9479], ["O", 0.121, 0.2297, 0.8425], ["O", 0.9756, 0.5124, 0.6791], ["O", 0.4818, 0.1488, 0.7194], ["O", 0.756, 0.305, 0.7917], ["Be", 0.0905, 0.5258, 0.893], ["O", 0.8693, 0.6918, 0.9612], ["Zr", 0.5122, 0.8206, 0.7619], ["O", 0.591, 0.8976, 0.7214], ["Be", 0.2206, 0.1382, 0.8392], ["O", 0.4854, 0.4862, 0.6769], ["O", 0.012, 0.56, 0.7957], ["O", 0.1073, 0.457, 0.7277], ["Be", 0.1228, 0.1828, 0.8802], ["O", 0.9465, 0.047, 0.8047], ["Be", 0.4167, 0.2256, 0.9285], ["Zr", 0.2305, 0.6349, 0.8202], ["O", 0.9945, 0.2998, 0.7918], ["O", 0.9653, 0.4987, 0.9634], ["O", 0.9531, 0.0886, 0.8923], ["Be", 0.8072, 0.4696, 0.6929], ["O", 0.9785, 0.3648, 0.9086], ["O", 0.8005, 0.5589, 0.8388], ["O", 0.1882, 0.3018, 0.9052], ["O", 0.3252, 0.8184, 0.7407], ["Be", 0.3128, 0.0414, 0.8794], ["Be", 0.5206, 0.8553, 0.6878], ["Be", 0.3006, 0.9047, 0.7663], ["O", 0.3215, 0.6508, 0.9613], ["Be", 0.5932, 0.6838, 0.9476], ["O", 0.6618, 0.3294, 0.9619], ["Be", 0.5752, 0.0119, 0.9277], ["Zr", 0.8694, 0.0033, 0.8515], ["O", 0.3269, 0.1897, 0.6789], ["Zr", 0.9961, 0.2071, 0.931], ["O", 0.7798, 0.1794, 0.7433], ["O", 0.1662, 0.3392, 0.9631], ["O", 0.71, 0.6459, 0.7407], ["O", 0.9387, 0.8271, 0.9076], ["O", 0.927, 0.8506, 0.8432]]}, "structure_after_r2scan": {"lattice_angstrom": [[9.228, 5.328, 0.0], [-9.228, 5.328, 0.0], [0.0, 0.0, 42.896]], "sites_fractional": [["Si", 0.9955, 0.5008, 0.6402], ["Si", 0.166, 0.8321, 0.6411], ["Si", 0.9999, 0.0034, 0.6404], ["Si", 0.1673, 0.3357, 0.6394], ["Si", 0.338, 0.6717, 0.6395], ["Si", 0.3315, 0.1697, 0.64], ["Si", 0.4992, 0.5, 0.6396], ["Si", 0.6698, 0.837, 0.6367], ["Si", 0.5027, 0.0016, 0.6366], ["Si", 0.6659, 0.3315, 0.6369], ["Si", 0.8298, 0.6633, 0.6416], ["Si", 0.833, 0.1672, 0.6376], ["C", 0.1664, 0.6661, 0.6258], ["C", 0.3319, 0.001, 0.6259], ["C", 0.1664, 0.1683, 0.6246], ["C", 0.3337, 0.5032, 0.6246], ["C", 0.5009, 0.8346, 0.623], ["C", 0.4993, 0.3327, 0.6242], ["C", 0.6674, 0.6669, 0.6252], ["C", 0.836, 0.0025, 0.6232], ["C", 0.6674, 0.1674, 0.6225], ["C", 0.8316, 0.5009, 0.6244], ["C", 0.9986, 0.8325, 0.6269], ["C", 0.0004, 0.3364, 0.6253], ["Si", 0.1665, 0.666, 0.581], ["Si", 0.3324, 0.0002, 0.5808], ["Si", 0.1666, 0.1668, 0.5806], ["Si", 0.3333, 0.5008, 0.5806], ["Si", 0.4998, 0.833, 0.5796], ["Si", 0.4994, 0.3329, 0.5803], ["Si", 0.6671, 0.6662, 0.5807], ["Si", 0.8343, 0.0006, 0.5799], ["Si", 0.6668, 0.1666, 0.5793], ["Si", 0.8332, 0.5006, 0.5803], ["Si", 0.9993, 0.8328, 0.5814], ["Si", 0.0005, 0.3342, 0.5806], ["C", 0.1667, 0.5, 0.5656], ["C", 0.3333, 0.8333, 0.5656], ["C", 0.1667, 1.0, 0.5656], ["C", 0.3333, 0.3333, 0.5656], ["C", 0.5, 0.6667, 0.5656], ["C", 0.5, 0.1667, 0.5656], ["C", 0.6667, 0.5, 0.5656], ["C", 0.8333, 0.8333, 0.5656], ["C", 0.6667, 1.0, 0.5656], ["C", 0.8333, 0.3333, 0.5656], ["C", 0.0, 0.6667, 0.5656], ["C", 0.0, 0.1667, 0.5656], ["Si", 0.1667, 0.5, 0.5215], ["Si", 0.3333, 0.8333, 0.5215], ["Si", 0.1667, 1.0, 0.5215], ["Si", 0.3333, 0.3333, 0.5215], ["Si", 0.5, 0.6667, 0.5215], ["Si", 0.5, 0.1667, 0.5215], ["Si", 0.6667, 0.5, 0.5215], ["Si", 0.8333, 0.8333, 0.5215], ["Si", 0.6667, 1.0, 0.5215], ["Si", 0.8333, 0.3333, 0.5215], ["Si", 0.0, 0.6667, 0.5215], ["Si", 0.0, 0.1667, 0.5215], ["C", 0.1667, 0.6667, 0.5068], ["C", 0.3333, 0.0, 0.5068], ["C", 0.1667, 0.1667, 0.5068], ["C", 0.3333, 0.5, 0.5068], ["C", 0.5, 0.8333, 0.5068], ["C", 0.5, 0.3333, 0.5068], ["C", 0.6667, 0.6667, 0.5068], ["C", 0.8333, 0.0, 0.5068], ["C", 0.6667, 0.1667, 0.5068], ["C", 0.8333, 0.5, 0.5068], ["C", 0.0, 0.8333, 0.5068], ["C", 0.0, 0.3333, 0.5068], ["Si", 0.1667, 0.6667, 0.4628], ["Si", 0.3333, 0.0, 0.4628], ["Si", 0.1667, 0.1667, 0.4628], ["Si", 0.3333, 0.5, 0.4628], ["Si", 0.5, 0.8333, 0.4628], ["Si", 0.5, 0.3333, 0.4628], ["Si", 0.6667, 0.6667, 0.4628], ["Si", 0.8333, 0.0, 0.4628], ["Si", 0.6667, 0.1667, 0.4628], ["Si", 0.8333, 0.5, 0.4628], ["Si", 0.0, 0.8333, 0.4628], ["Si", 0.0, 0.3333, 0.4628], ["C", 1.0, 0.5, 0.4482], ["C", 0.1667, 0.8333, 0.4482], ["C", 0.0, 0.0, 0.4482], ["C", 0.1667, 0.3333, 0.4482], ["C", 0.3333, 0.6667, 0.4482], ["C", 0.3333, 0.1667, 0.4482], ["C", 0.5, 0.5, 0.4482], ["C", 0.6667, 0.8333, 0.4482], ["C", 0.5, 1.0, 0.4482], ["C", 0.6667, 0.3333, 0.4482], ["C", 0.8333, 0.6667, 0.4482], ["C", 0.8333, 0.1667, 0.4482], ["Si", 1.0, 0.5, 0.4041], ["Si", 0.1667, 0.8333, 0.4041], ["Si", 0.0, 0.0, 0.4041], ["Si", 0.1667, 0.3333, 0.4041], ["Si", 0.3333, 0.6667, 0.4041], ["Si", 0.3333, 0.1667, 0.4041], ["Si", 0.5, 0.5, 0.4041], ["Si", 0.6667, 0.8333, 0.4041], ["Si", 0.5, 1.0, 0.4041], ["Si", 0.6667, 0.3333, 0.4041], ["Si", 0.8333, 0.6667, 0.4041], ["Si", 0.8333, 0.1667, 0.4041], ["C", 0.1667, 0.6667, 0.3894], ["C", 0.3333, 0.0, 0.3894], ["C", 0.1667, 0.1667, 0.3894], ["C", 0.3333, 0.5, 0.3894], ["C", 0.5, 0.8333, 0.3894], ["C", 0.5, 0.3333, 0.3894], ["C", 0.6667, 0.6667, 0.3894], ["C", 0.8333, 0.0, 0.3894], ["C", 0.6667, 0.1667, 0.3894], ["C", 0.8333, 0.5, 0.3894], ["C", 0.0, 0.8333, 0.3894], ["C", 0.0, 0.3333, 0.3894], ["H", 0.1667, 0.6667, 0.3644], ["H", 0.3333, 0.0, 0.3644], ["H", 0.1667, 0.1667, 0.3644], ["H", 0.3333, 0.5, 0.3644], ["H", 0.5, 0.8333, 0.3644], ["H", 0.5, 0.3333, 0.3644], ["H", 0.6667, 0.6667, 0.3644], ["H", 0.8333, 0.0, 0.3644], ["H", 0.6667, 0.1667, 0.3644], ["H", 0.8333, 0.5, 0.3644], ["H", 0.0, 0.8333, 0.3644], ["H", 0.0, 0.3333, 0.3644], ["Si", 0.9933, 0.4962, 0.0011], ["Si", 0.1665, 0.8283, 0.9998], ["Si", 0.9994, 0.9996, 0.9988], ["Si", 0.1665, 0.333, 0.0016], ["Si", 0.3309, 0.6614, 0.9996], ["Si", 0.334, 0.1657, 0.9972], ["Si", 0.5022, 0.5024, 0.0023], ["Si", 0.6699, 0.8331, 0.9999], ["Si", 0.4983, 0.9941, 0.9971], ["Si", 0.6636, 0.3312, 0.9997], ["Si", 0.8381, 0.6683, 0.9998], ["Si", 0.833, 0.168, 0.0004], ["C", 0.1648, 0.6623, 0.0147], ["C", 0.3336, 0.9979, 0.0125], ["C", 0.1667, 0.1648, 0.0134], ["C", 0.3327, 0.4984, 0.0155], ["C", 0.4996, 0.8303, 0.0134], ["C", 0.4981, 0.3318, 0.014], ["C", 0.6715, 0.668, 0.0151], ["C", 0.8343, 0.0013, 0.0141], ["C", 0.6635, 0.1631, 0.0134], ["C", 0.8293, 0.4987, 0.0152], ["C", 0.0029, 0.8352, 0.0142], ["C", 0.9993, 0.3331, 0.0151], ["Si", 0.1665, 0.6658, 0.0587], ["Si", 0.3335, 0.9996, 0.0576], ["Si", 0.1667, 0.1657, 0.0581], ["Si", 0.3329, 0.4998, 0.0591], ["Si", 0.4998, 0.8329, 0.058], ["Si", 0.4995, 0.3326, 0.0584], ["Si", 0.6682, 0.6669, 0.0589], ["Si", 0.8335, 0.0002, 0.0584], ["Si", 0.6655, 0.1653, 0.0581], ["Si", 0.832, 0.4999, 0.0588], ["Si", 0.0007, 0.834, 0.0585], ["Si", 0.9998, 0.3334, 0.059], ["C", 0.1667, 0.5, 0.0732], ["C", 0.3333, 0.8333, 0.0732], ["C", 0.1667, 1.0, 0.0732], ["C", 0.3333, 0.3333, 0.0732], ["C", 0.5, 0.6667, 0.0732], ["C", 0.5, 0.1667, 0.0732], ["C", 0.6667, 0.5, 0.0732], ["C", 0.8333, 0.8333, 0.0732], ["C", 0.6667, 1.0, 0.0732], ["C", 0.8333, 0.3333, 0.0732], ["C", 0.0, 0.6667, 0.0732], ["C", 0.0, 0.1667, 0.0732], ["Si", 0.1667, 0.5, 0.1174], ["Si", 0.3333, 0.8333, 0.1174], ["Si", 0.1667, 1.0, 0.1174], ["Si", 0.3333, 0.3333, 0.1174], ["Si", 0.5, 0.6667, 0.1174], ["Si", 0.5, 0.1667, 0.1174], ["Si", 0.6667, 0.5, 0.1174], ["Si", 0.8333, 0.8333, 0.1174], ["Si", 0.6667, 1.0, 0.1174], ["Si", 0.8333, 0.3333, 0.1174], ["Si", 0.0, 0.6667, 0.1174], ["Si", 0.0, 0.1667, 0.1174], ["C", 0.1667, 0.6667, 0.1321], ["C", 0.3333, 0.0, 0.1321], ["C", 0.1667, 0.1667, 0.1321], ["C", 0.3333, 0.5, 0.1321], ["C", 0.5, 0.8333, 0.1321], ["C", 0.5, 0.3333, 0.1321], ["C", 0.6667, 0.6667, 0.1321], ["C", 0.8333, 0.0, 0.1321], ["C", 0.6667, 0.1667, 0.1321], ["C", 0.8333, 0.5, 0.1321], ["C", 0.0, 0.8333, 0.1321], ["C", 0.0, 0.3333, 0.1321], ["Si", 0.1667, 0.6667, 0.1761], ["Si", 0.3333, 0.0, 0.1761], ["Si", 0.1667, 0.1667, 0.1761], ["Si", 0.3333, 0.5, 0.1761], ["Si", 0.5, 0.8333, 0.1761], ["Si", 0.5, 0.3333, 0.1761], ["Si", 0.6667, 0.6667, 0.1761], ["Si", 0.8333, 0.0, 0.1761], ["Si", 0.6667, 0.1667, 0.1761], ["Si", 0.8333, 0.5, 0.1761], ["Si", 0.0, 0.8333, 0.1761], ["Si", 0.0, 0.3333, 0.1761], ["C", 1.0, 0.5, 0.1906], ["C", 0.1667, 0.8333, 0.1906], ["C", 0.0, 0.0, 0.1906], ["C", 0.1667, 0.3333, 0.1906], ["C", 0.3333, 0.6667, 0.1906], ["C", 0.3333, 0.1667, 0.1906], ["C", 0.5, 0.5, 0.1906], ["C", 0.6667, 0.8333, 0.1906], ["C", 0.5, 1.0, 0.1906], ["C", 0.6667, 0.3333, 0.1906], ["C", 0.8333, 0.6667, 0.1906], ["C", 0.8333, 0.1667, 0.1906], ["Si", 1.0, 0.5, 0.2348], ["Si", 0.1667, 0.8333, 0.2348], ["Si", 0.0, 0.0, 0.2348], ["Si", 0.1667, 0.3333, 0.2348], ["Si", 0.3333, 0.6667, 0.2348], ["Si", 0.3333, 0.1667, 0.2348], ["Si", 0.5, 0.5, 0.2348], ["Si", 0.6667, 0.8333, 0.2348], ["Si", 0.5, 1.0, 0.2348], ["Si", 0.6667, 0.3333, 0.2348], ["Si", 0.8333, 0.6667, 0.2348], ["Si", 0.8333, 0.1667, 0.2348], ["C", 0.1667, 0.6667, 0.2495], ["C", 0.3333, 0.0, 0.2495], ["C", 0.1667, 0.1667, 0.2495], ["C", 0.3333, 0.5, 0.2495], ["C", 0.5, 0.8333, 0.2495], ["C", 0.5, 0.3333, 0.2495], ["C", 0.6667, 0.6667, 0.2495], ["C", 0.8333, 0.0, 0.2495], ["C", 0.6667, 0.1667, 0.2495], ["C", 0.8333, 0.5, 0.2495], ["C", 0.0, 0.8333, 0.2495], ["C", 0.0, 0.3333, 0.2495], ["H", 0.1667, 0.6667, 0.2744], ["H", 0.3333, 0.0, 0.2744], ["H", 0.1667, 0.1667, 0.2744], ["H", 0.3333, 0.5, 0.2744], ["H", 0.5, 0.8333, 0.2744], ["H", 0.5, 0.3333, 0.2744], ["H", 0.6667, 0.6667, 0.2744], ["H", 0.8333, 0.0, 0.2744], ["H", 0.6667, 0.1667, 0.2744], ["H", 0.8333, 0.5, 0.2744], ["H", 0.0, 0.8333, 0.2744], ["H", 0.0, 0.3333, 0.2744], ["O", 0.324, 0.5124, 0.8401], ["Be", 0.6824, 0.4882, 0.7454], ["Be", 0.2822, 0.356, 0.8424], ["Zr", 0.7953, 0.6785, 0.8728], ["Be", 0.8021, 0.7185, 0.7103], ["O", 0.5216, 0.0074, 0.675], ["O", 0.2277, 0.8901, 0.8984], ["O", 0.375, 0.2823, 0.8426], ["Zr", 0.8667, 0.4177, 0.8316], ["O", 0.5682, 0.0042, 0.7818], ["O", 0.1852, 0.3412, 0.6774], ["Be", 0.231, 0.0938, 0.7724], ["O", 0.3692, 0.0649, 0.7774], ["O", 0.3842, 0.0219, 0.8457], ["Zr", 0.546, 0.3519, 0.8731], ["Be", 0.5746, 0.1619, 0.6902], ["Be", 0.9995, 0.9008, 0.8084], ["O", 0.9446, 0.7874, 0.7814], ["O", 0.8455, 0.1842, 0.962], ["Zr", 0.8015, 0.3564, 0.9274], ["O", 0.2367, 0.8111, 0.7973], ["O", 0.6815, 0.8258, 0.962], ["O", 0.7375, 0.0674, 0.8356], ["O", 0.4124, 0.7848, 0.8411], ["O", 0.3115, 0.3683, 0.7253], ["Be", 0.8235, 0.7948, 0.759], ["O", 0.1765, 0.059, 0.8745], ["O", 0.5287, 0.6494, 0.9155], ["O", 0.7698, 0.4192, 0.7311], ["O", 0.4534, 0.3675, 0.9139], ["O", 0.4527, 0.1496, 0.8982], ["Zr", 0.5825, 0.1958, 0.7612], ["O", 0.1714, 0.0131, 0.8114], ["Be", 0.0962, 0.9093, 0.8937], ["O", 0.7535, 0.4797, 0.8989], ["O", 0.0193, 0.1583, 0.7259], ["O", 0.0673, 0.6277, 0.9147], ["O", 0.8276, 0.1644, 0.6756], ["Zr", 0.5694, 0.0499, 0.8652], ["Zr", 0.3826, 0.4216, 0.7664], ["Be", 0.9228, 0.8391, 0.9432], ["O", 0.6726, 0.2671, 0.8548], ["Zr", 0.7975, 0.0926, 0.7868], ["Be", 0.2962, 0.9713, 0.8134], ["Be", 0.0792, 0.2073, 0.8033], ["O", 0.4887, 0.9745, 0.9585], ["O", 0.6924, 0.1419, 0.9098], ["O", 0.5495, 0.3786, 0.7659], ["O", 0.9892, 0.9944, 0.9595], ["Zr", 0.171, 0.6727, 0.7083], ["O", 0.1682, 0.8204, 0.6794], ["O", 0.5063, 0.5283, 0.9646], ["Zr", 0.9452, 0.413, 0.7555], ["Zr", 0.2834, 0.7701, 0.9257], ["O", 0.6665, 0.8514, 0.6745], ["O", 0.6997, 0.8224, 0.8682], ["O", 0.6745, 0.3198, 0.6756], ["Be", 0.3254, 0.1133, 0.7113], ["O", 0.3594, 0.7059, 0.6784], ["O", 0.9917, 0.0116, 0.678], ["O", 0.3703, 0.6043, 0.7794], ["O", 0.814, 0.6336, 0.6808], ["Be", 0.1334, 0.3197, 0.7142], ["Zr", 0.3382, 0.4639, 0.9303], ["Be", 0.0199, 0.6951, 0.7766], ["Be", 0.0504, 0.0249, 0.7175], ["O", 0.0709, 0.5226, 0.854], ["O", 0.4885, 0.8874, 0.9013], ["O", 0.0299, 0.6427, 0.7423], ["O", 0.1542, 0.7966, 0.9615], ["O", 0.2259, 0.2432, 0.784], ["O", 0.1966, 0.0515, 0.7348], ["Zr", 0.4775, 0.6781, 0.8712], ["Be", 0.3426, 0.3585, 0.6893], ["O", 0.7229, 0.8724, 0.7728], ["O", 0.3385, 0.169, 0.9595], ["O", 0.5776, 0.5534, 0.863], ["O", 0.2741, 0.5873, 0.8998], ["O", 0.8893, 0.8771, 0.7251], ["Zr", 0.8172, 0.0285, 0.7076], ["Be", 0.0109, 0.6502, 0.9477], ["O", 0.1229, 0.2198, 0.8424], ["O", 0.9769, 0.5098, 0.6788], ["O", 0.4853, 0.1469, 0.7195], ["O", 0.7599, 0.2998, 0.7914], ["Be", 0.093, 0.5174, 0.893], ["O", 0.8701, 0.6884, 0.961], ["Zr", 0.5133, 0.8139, 0.762], ["O", 0.5911, 0.8923, 0.7215], ["Be", 0.2222, 0.1282, 0.8392], ["O", 0.4849, 0.4833, 0.6767], ["O", 0.0135, 0.5532, 0.7953], ["O", 0.1085, 0.4504, 0.7273], ["Be", 0.1234, 0.1736, 0.8803], ["O", 0.9485, 0.0374, 0.8045], ["Be", 0.4178, 0.2193, 0.9287], ["Zr", 0.2338, 0.6283, 0.8202], ["O", 0.9962, 0.2904, 0.7917], ["O", 0.9666, 0.4955, 0.9633], ["O", 0.9549, 0.0821, 0.8919], ["Be", 0.8092, 0.4657, 0.6928], ["O", 0.9814, 0.3571, 0.9086], ["O", 0.8067, 0.5539, 0.8384], ["O", 0.1905, 0.2919, 0.9053], ["O", 0.3267, 0.8134, 0.7403], ["Be", 0.3152, 0.0327, 0.8792], ["Be", 0.5215, 0.8524, 0.6879], ["Be", 0.3037, 0.8975, 0.7664], ["O", 0.3232, 0.6478, 0.9611], ["Be", 0.5922, 0.6798, 0.9476], ["O", 0.6624, 0.3271, 0.9616], ["Be", 0.5767, 0.0072, 0.9279], ["Zr", 0.8721, 0.9944, 0.8512], ["O", 0.3287, 0.1861, 0.6788], ["Zr", 0.9976, 0.1978, 0.9313], ["O", 0.7824, 0.1731, 0.7432], ["O", 0.1666, 0.3356, 0.9628], ["O", 0.7108, 0.6394, 0.7403], ["O", 0.9415, 0.8208, 0.9075], ["O", 0.9316, 0.842, 0.8433]]}, "definitions": "The barrier for holes is the channel's valence edge less the insulator's, and that for electrons is the insulator's conduction edge less the channel's. By our own rule, the glass's valence edge passes over one filled level for every 20 anions, which in oxides usually puts it 0.2 to 0.7 eV under the highest, and with nitrogen can put it further. Its conduction edge passes over up to as many empty levels that are spread over fewer than ten atoms.", "run_times": ["r²SCAN and HSE06 on the channel's crystal (8 atoms): 8 s on 16 vCPUs (Intel Xeon).", "melt, quench and vibrations of the glass with PET-MAD, 6 runs (120 atoms): 2,564 to 3,360 s each on 4 vCPUs (AMD EPYC).", "r²SCAN relaxation of the glass in the DFT code, 6 runs (120 atoms): 174 to 343 s each on 16 vCPUs (AMD EPYC, Intel Xeon).", "levels of the glass in the DFT code, once with HSE06 and twice with dielectric-dependent PBE0, 6 runs (120 atoms): 174 to 747 s each on 16 vCPUs (AMD EPYC, Intel Xeon).", "melt and quench of the insulator on the channel with PET-MAD, 10 runs (288 atoms): 1,456 to 3,113 s each on 16 vCPUs (AMD EPYC).", "r²SCAN relaxation of the stack in the DFT code, 10 runs (384 atoms): 166 to 256 s each on 16 vCPUs (AMD EPYC, Intel Xeon)."]}